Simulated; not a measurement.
{"formula": "Sc4NiAu3", "space_group": "P4/mmm", "property": "orbital make-up of the electronic states", "method": {"name": "r²SCAN, with Löwdin's projections of the states", "program": "our DFT code", "known_error": "In our tests on 61 crystals, our DFT code and VASP agreed within 0.05 eV on a centre and 1 point on a share nine times in ten, but another choice of orbitals often changes a share by 10 to 60% of itself, and typically moves a centre by 0.1 eV, or by 0.3 for an early metal's d and 0.7 for a metal's p."}, "notes": ["Our DFT code projects the states on free atoms' orbitals, made orthogonal by Löwdin's method, and our own script averages over energy, so counts and shares are approximate.", "A shell's centre is the mean energy of the middle 80% of its filled states, over all its element's atoms, and its marks are the means around their 10% and 90% points. Its count includes its share of the bonds, so a formally empty shell has one too.", "Energies are from the Fermi level, and states are counted down to −12 eV, or −17 for Sc 3d. A shell may have gaps between its marks, so its centre is a mean and needn't be a level. Weight in a distant band can pull a mark far out, and the centre too.", "Densities of states are of both spins, and are converged to about 5%, except beside narrow peaks and in dips. Those at the Fermi level are averaged over about 0.1 eV, so beside a steep edge they take in its tail.", "The rest of the states lies in shells that aren't named, such as most elements' outer s, or in no orbital, as between the atoms. Most metals' empty p shells aren't projected on, so their neighbours' counts and shares take in part of that weight.", "The d shell of Sc is wide enough to take in part of the neighbours' states, so its weight in the filled states and at the Fermi level can be too high.", "These states are calculated without spin–orbit coupling, which would split Au 5d."], "structure": {"cell": {"a": 3.303, "c": 13.523}, "sites": [["Sc", "2g", 0, 0, 0.1118], ["Sc", "2g", 0, 0, 0.3705], ["Ni", "1c", 0.5, 0.5, 0], ["Au", "1d", 0.5, 0.5, 0.5], ["Au", "2h", 0.5, 0.5, 0.2415]], "relaxed_in": "r²SCAN", "starting_structure": "a calculated one from the Alexandria database"}, "values": {"filled_shells": {"Sc 3d": {"electrons_per_atom": 1.9, "centre_eV": -2.34, "lower_mark_eV": -5.7, "upper_mark_eV": -0.3}, "Ni 3d": {"electrons_per_atom": 8.9, "centre_eV": -1.98, "lower_mark_eV": -2.6, "upper_mark_eV": -1.1}, "Au 5d": {"electrons_per_atom": 9.6, "centre_eV": -5.26, "lower_mark_eV": -6.0, "upper_mark_eV": -4.1}}, "states_at_the_fermi_level_per_eV_per_atom": 0.63, "mean_states_per_eV_per_atom_in_ranges_from_the_fermi_level": {"−1.5 to 0 eV": 0.56, "−0.3 to 0 eV": 0.66, "0 to 0.3 eV": 0.7, "0 to 1.5 eV": 1.07}, "shares_at_the_fermi_level_percent": {"Sc 3d": 56, "Ni 3d": 10, "Au 5d": 6, "the rest": 28}, "states_at_the_fermi_level_per_eV_per_atom_of_its_element": {"Sc 3d": 0.71, "Ni 3d": 0.52, "Au 5d": 0.095}}, "ground_state": {"method": "r²SCAN", "program": "our DFT code", "energy_above_hull_meV_per_atom": 17, "magnetic_order": "none"}, "notes_on_the_results": {"notes": ["Within 1.5 eV of the Fermi level the density of states, per eV and atom and averaged over about 0.1 eV, is highest (1.60) at +0.80 eV. It stays above half of that from +0.28 to +1.13 eV. Within 1.5 eV of the Fermi level it is lowest (0.37) at −1.35 eV."]}, "run_times": {"this_property": ["Our DFT code, r²SCAN single point with density of states (8 atoms, 363 k-points, 2,000-point k-mesh for the density of states): 15 s on 16 vCPUs (AMD EPYC)."]}}